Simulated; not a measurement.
{"material": "amorphous SiO₂/largely crystalline HfO₂ with an oxide layer of 75% Zr and 25% Na", "family": "dipole layers between amorphous silica and largely crystalline hafnia", "design": {"dopant": "Zr", "codopant": "Na", "share": 25}, "added_cations_1e14_per_cm2": {"Na": 1.81, "Zr": 5.44}, "method": "Learned potentials made this structure. NEP89 quenched the two films, and PET-MAD relaxed them, and then, with every mass set to 25 u, melted the middle of the stack at 5000 K, held it at 3200 K for 4.5 ps, cooled it to 1400 K in 9 ps and then to 100 K, and relaxed it. r²SCAN at 500 eV (PAW, Γ point, dipole correction) then relaxed it for up to 12 steps, towards 0.12 eV/Å. Atoms tagged 0 stayed where the potentials put them, and those tagged 2 moved as one body. The undoped stacks' and crystalline oxides' values were calculated beforehand in the DFT code, with the same PAW files. A threshold shift is the vacuum step of a blank, which is the same stack with a layer of HfO₂, less this stack's.", "check_against_measurements": "This method missed its check: for six elements, differences between mean shifts were 0.32 V off, where 0.25 was allowed and predicting no change gives 0.44. That supports a large change's direction, and not its size. The other quantities are unchecked. No measured shift was compared for Na. No measured shift was compared for Zr.", "limits": "There is no silicon channel, gate metal or fixed charge, and the layer was put at the interface by hand. The potentials have no explicit long-range electrostatics. PET-MAD's energies favour large dipoles more than r²SCAN's do, so it probably exaggerates differences between layers. The slab's free faces can set its gap. The melt's height is fixed by an assumed volume for each oxide, which the added thickness mostly repeats.", "note": "This is one small glass. Its step scatters from glass to glass by 0.6 to 1.2 V, depending on the layer, so only the mean of many is a prediction. A state's shares are as the DFT code divides it among the atoms, and another division would give other shares.", "zero_of_the_shifts": "The blank only adds HfO₂ to HfO₂, which should shift nothing, yet its vacuum step lies 0.26 ± 0.05 V from that of the stack with no layer, for an unknown cause. So the zero of these shifts is unsure by about that much, and those from the blank were mostly more negative than the measured ones.", "threshold_shift_of_all_cells_V": {"mean": -0.462, "standard_error": 0.076, "cells": 128, "mean_from_the_stack_with_no_layer": -0.198}, "r2SCAN": {"vacuum_step_hafnia_less_silica_eV": -2.299, "slab_gap_eV": 2.159, "highest_filled_state_shares": {"Si": 0.06, "O": 0.94, "Hf": 0.0, "Zr": 0.0, "Na": 0.0}, "lowest_empty_state_shares": {"Si": 0.0, "O": 0.38, "Hf": 0.32, "Zr": 0.3, "Na": 0.0}, "threshold_shift_V": 0.382, "largest_force_left_eV_per_angstrom": 0.092, "dopants": {"Na": {"effective_coordination_number": 5.01, "oxygen_bond_angstrom": 2.489, "share_of_its_oxygens_on_Si": 1.0, "share_of_its_oxygens_on_Hf": 0.2}, "Zr": {"effective_coordination_number": 4.89, "oxygen_bond_angstrom": 2.055, "share_of_its_oxygens_on_Si": 0.29, "share_of_its_oxygens_on_Hf": 0.62}}, "Si_O_Si_bridges": 42, "oxygens_on_one_Si": 12, "O_O_bonds": 0}, "structure_from_the_learned_potentials": {"cell_angstrom": [10.5, 10.5, 29.0], "elements": "Si Si O O Si O Si O O O O O Si O O O Si O O O O Si O O Si O O O O O Si O O O O O O Si O O Si O O O Si O O O O O O Si O Si O O O Si O Si Si O Si Si Si Si Si O Si O Si O O O O Hf O Hf O O Hf O O Hf Hf Hf O Hf Hf O Hf O O O O O O O O Hf Hf O O O Hf Hf O Hf O O O O O Hf O O Hf Hf O O O Hf O O O O O Hf O O O Hf Hf O O O O Hf Hf Hf O O O O Zr Na O O O O O Na O Zr Zr O O O O O Zr O O Zr Zr", "tags": "111011001010100101001111001110011000111011100111001000000111101000000110222122221111121121111222212122212212221121122211112111211122212211212121111111111111111111111", "positions_angstrom": [[9.908, 7.443, 11.73], [9.84, 4.539, 11.515], [9.362, 7.468, 10.182], [8.092, 8.083, 7.806], [0.216, 2.904, 9.125], [8.723, 7.932, 12.749], [3.524, 4.917, 7.832], [3.116, 3.634, 6.887], [1.66, 9.782, 10.104], [4.098, 6.416, 5.34], [4.323, 3.164, 11.49], [0.769, 2.7, 5.911], [0.636, 9.91, 11.356], [2.774, 8.664, 6.31], [2.64, 6.227, 7.473], [7.758, 1.322, 9.66], [5.498, 5.743, 5.972], [0.123, 4.239, 10.108], [1.29, 6.825, 5.384], [4.812, 10.078, 5.904], [4.047, 8.378, 10.233], [4.472, 4.56, 10.652], [10.421, 5.956, 12.131], [3.708, 0.501, 10.884], [6.309, 0.128, 6.098], [5.06, 5.32, 7.478], [5.293, 8.46, 12.498], [4.339, 5.971, 11.518], [3.426, 4.603, 9.418], [6.863, 2.955, 7.541], [2.055, 2.389, 6.867], [5.272, 1.97, 9.452], [0.665, 8.395, 11.966], [10.346, 6.828, 7.725], [1.585, 2.335, 8.425], [8.13, 5.674, 8.819], [1.147, 0.355, 12.57], [9.274, 0.621, 9.537], [5.942, 0.902, 11.91], [6.619, 6.899, 5.916], [1.283, 0.003, 14.165], [10.246, 1.793, 10.156], [6.503, 7.018, 10.643], [3.594, 10.123, 8.339], [2.75, 7.057, 6.079], [8.225, 4.958, 11.312], [5.992, 4.55, 10.069], [9.625, 10.468, 8.182], [6.418, 1.572, 5.339], [9.166, 7.465, 5.484], [7.158, 10.151, 14.267], [3.431, 10.082, 6.732], [10.021, 4.987, 5.974], [7.791, 7.989, 6.199], [2.642, 0.963, 6.369], [6.151, 4.342, 5.365], [6.517, 0.387, 7.683], [4.973, 7.483, 11.246], [9.565, 10.128, 10.899], [3.258, 9.799, 9.878], [4.836, 1.671, 10.985], [9.66, 3.036, 7.894], [7.219, 5.568, 10.158], [9.029, 7.041, 8.645], [10.364, 6.546, 6.114], [6.956, 3.012, 5.908], [6.589, 1.735, 8.568], [8.534, 3.008, 5.512], [9.867, 3.431, 6.319], [10.018, 3.562, 12.775], [8.087, 6.476, 15.996], [7.341, 9.453, 5.645], [5.955, 7.313, 23.655], [8.348, 9.062, 21.648], [3.148, 0.312, 23.603], [5.29, 3.598, 18.107], [5.626, 2.063, 21.844], [9.765, 0.309, 22.133], [5.955, 0.313, 23.655], [3.098, 9.064, 21.646], [0.288, 3.706, 18.204], [1.89, 5.064, 14.653], [4.156, 8.939, 18.132], [2.767, 2.031, 19.593], [0.224, 0.394, 18.471], [7.099, 9.062, 23.233], [7.268, 6.14, 17.385], [7.999, 2.142, 19.479], [4.513, 7.313, 22.129], [6.967, 4.035, 19.265], [2.784, 9.016, 19.605], [4.497, 5.553, 18.129], [4.455, 1.526, 14.051], [5.626, 5.562, 21.843], [3.097, 2.064, 21.646], [0.706, 0.31, 23.659], [3.097, 5.566, 21.646], [6.563, 1.975, 17.875], [8.396, 3.814, 23.607], [8.305, 5.647, 19.446], [1.851, 5.56, 23.233], [5.955, 3.814, 23.657], [0.376, 9.061, 21.845], [9.486, 7.396, 19.917], [7.1, 5.562, 23.234], [1.851, 2.06, 23.233], [8.658, 5.276, 15.056], [7.1, 2.062, 23.234], [0.705, 3.811, 23.661], [3.146, 3.813, 23.602], [6.947, 7.246, 19.702], [4.229, 7.294, 19.997], [8.347, 2.064, 21.649], [5.548, 7.355, 18.241], [10.361, 9.863, 14.663], [3.147, 7.313, 23.605], [9.763, 7.31, 22.134], [4.514, 3.814, 22.129], [1.68, 3.794, 19.86], [9.429, 3.838, 19.945], [9.856, 5.618, 18.069], [2.902, 5.492, 19.531], [0.375, 5.561, 21.847], [9.457, 0.312, 20.054], [1.731, 7.237, 19.356], [2.004, 4.934, 17.725], [0.375, 2.061, 21.848], [5.47, 0.246, 18.266], [4.248, 3.694, 19.897], [9.544, 9.237, 18.061], [0.707, 7.31, 23.658], [1.852, 9.059, 23.232], [9.763, 3.81, 22.134], [6.958, 0.334, 19.735], [8.396, 7.313, 23.608], [8.397, 0.311, 23.606], [4.229, 0.281, 19.949], [8.093, 9.078, 19.523], [4.515, 0.314, 22.13], [8.617, 8.848, 14.548], [5.626, 9.064, 21.843], [1.652, 0.267, 19.931], [8.347, 5.565, 21.648], [4.057, 1.93, 17.977], [3.058, 8.796, 16.257], [7.159, 6.071, 13.233], [9.365, 7.534, 16.136], [6.679, 9.086, 17.921], [2.554, 9.466, 14.418], [4.332, 7.244, 16.136], [4.45, 0.047, 16.229], [7.397, 9.403, 11.04], [1.478, 1.967, 18.0], [3.069, 5.552, 16.144], [3.541, 1.826, 15.729], [0.064, 3.517, 16.198], [7.184, 7.422, 15.033], [4.281, 3.766, 16.189], [1.724, 1.304, 15.055], [1.711, 7.227, 16.441], [0.221, 7.52, 17.856], [9.438, 2.0, 18.122], [1.621, 9.415, 17.763], [5.37, 10.353, 13.532], [10.486, 4.445, 14.57]]}, "structure_after_r2SCAN": {"cell_angstrom": [10.5, 10.5, 29.0], "elements": "Si Si O O Si O Si O O O O O Si O O O Si O O O O Si O O Si O O O O O Si O O O O O O Si O O Si O O O Si O O O O O O Si O Si O O O Si O Si Si O Si Si Si Si Si O Si O Si O O O O Hf O Hf O O Hf O O Hf Hf Hf O Hf Hf O Hf O O O O O O O O Hf Hf O O O Hf Hf O Hf O O O O O Hf O O Hf Hf O O O Hf O O O O O Hf O O O Hf Hf O O O O Hf Hf Hf O O O O Zr Na O O O O O Na O Zr Zr O O O O O Zr O O Zr Zr", "tags": "111011001010100101001111001110011000111011100111001000000111101000000110222122221111121121111222212122212212221121122211112111211122212211212121111111111111111111111", "positions_angstrom": [[9.834, 7.338, 11.733], [9.737, 4.456, 11.413], [9.353, 7.397, 10.184], [8.092, 8.083, 7.806], [0.212, 2.87, 9.107], [8.616, 7.833, 12.69], [3.524, 4.917, 7.832], [3.116, 3.634, 6.887], [1.624, 9.652, 10.043], [4.098, 6.416, 5.34], [4.311, 3.09, 11.472], [0.769, 2.7, 5.911], [0.542, 9.79, 11.235], [2.774, 8.664, 6.31], [2.64, 6.227, 7.473], [7.768, 1.334, 9.638], [5.498, 5.743, 5.972], [0.091, 4.227, 10.054], [1.29, 6.825, 5.384], [4.812, 10.078, 5.904], [4.014, 8.32, 10.199], [4.444, 4.479, 10.629], [10.304, 5.833, 12.16], [3.641, 0.445, 10.862], [6.309, 0.128, 6.098], [5.06, 5.32, 7.478], [5.218, 8.335, 12.493], [4.325, 5.886, 11.517], [3.393, 4.577, 9.409], [6.863, 2.955, 7.541], [2.055, 2.389, 6.867], [5.264, 1.908, 9.458], [0.586, 8.301, 11.927], [10.346, 6.828, 7.725], [1.585, 2.335, 8.425], [8.13, 5.674, 8.819], [0.962, 0.261, 12.46], [9.264, 0.608, 9.432], [5.917, 0.758, 11.865], [6.619, 6.899, 5.916], [1.099, -0.215, 14.008], [10.253, 1.738, 10.12], [6.441, 6.971, 10.587], [3.594, 10.123, 8.339], [2.75, 7.057, 6.079], [8.143, 4.899, 11.247], [5.947, 4.497, 10.007], [9.601, 10.532, 8.053], [6.418, 1.572, 5.339], [9.166, 7.465, 5.484], [7.083, 10.032, 14.267], [3.431, 10.082, 6.732], [10.021, 4.987, 5.974], [7.791, 7.989, 6.199], [2.642, 0.963, 6.369], [6.151, 4.342, 5.365], [6.517, 0.387, 7.683], [4.919, 7.406, 11.202], [9.507, 10.029, 10.734], [3.222, 9.743, 9.85], [4.812, 1.577, 10.986], [9.66, 3.036, 7.894], [7.158, 5.53, 10.092], [9.029, 7.041, 8.645], [10.364, 6.546, 6.114], [6.956, 3.012, 5.908], [6.589, 1.735, 8.568], [8.534, 3.008, 5.512], [9.867, 3.431, 6.319], [9.894, 3.37, 12.582], [7.929, 6.153, 15.703], [7.341, 9.453, 5.645], [5.803, 6.96, 23.283], [8.195, 8.709, 21.275], [2.995, -0.041, 23.23], [5.184, 3.269, 17.763], [5.474, 1.71, 21.472], [9.612, -0.044, 21.761], [5.802, -0.04, 23.283], [2.946, 8.71, 21.273], [0.156, 3.36, 17.854], [1.805, 4.713, 14.332], [4.046, 8.63, 17.736], [2.64, 1.689, 19.228], [0.103, 0.047, 18.091], [6.947, 8.709, 22.86], [7.141, 5.766, 17.096], [7.882, 1.793, 19.105], [4.361, 6.96, 21.756], [6.845, 3.685, 18.923], [2.672, 8.688, 19.229], [4.378, 5.221, 17.795], [4.234, 1.359, 13.75], [5.474, 5.209, 21.471], [2.945, 1.711, 21.274], [0.553, -0.044, 23.286], [2.945, 5.213, 21.274], [6.451, 1.641, 17.518], [8.243, 3.46, 23.235], [8.167, 5.299, 19.089], [1.699, 5.207, 22.861], [5.802, 3.461, 23.284], [0.224, 8.708, 21.473], [9.356, 7.064, 19.552], [6.948, 5.209, 22.861], [1.698, 1.707, 22.861], [8.387, 4.965, 14.715], [6.948, 1.708, 22.861], [0.553, 3.458, 23.289], [2.994, 3.459, 23.229], [6.818, 6.912, 19.352], [4.105, 6.983, 19.622], [8.195, 1.71, 21.276], [5.422, 7.018, 17.886], [10.212, 9.648, 14.581], [2.995, 6.96, 23.232], [9.611, 6.957, 21.761], [4.362, 3.46, 21.757], [1.553, 3.453, 19.52], [9.288, 3.472, 19.585], [9.747, 5.274, 17.761], [2.763, 5.145, 19.162], [0.223, 5.207, 21.474], [9.324, -0.041, 19.673], [1.621, 6.89, 19.004], [1.899, 4.564, 17.37], [0.222, 1.708, 21.476], [5.377, -0.094, 17.894], [4.12, 3.334, 19.53], [9.413, 8.892, 17.676], [0.555, 6.957, 23.286], [1.7, 8.706, 22.86], [9.611, 3.457, 21.762], [6.825, -0.014, 19.364], [8.244, 6.96, 23.236], [8.244, -0.042, 23.234], [4.101, -0.074, 19.575], [7.972, 8.73, 19.154], [4.362, -0.039, 21.758], [8.464, 8.67, 14.493], [5.473, 8.71, 21.47], [1.518, -0.076, 19.565], [8.195, 5.211, 21.276], [3.954, 1.567, 17.611], [2.932, 8.445, 15.896], [6.916, 5.942, 13.05], [9.284, 7.111, 15.837], [6.575, 8.738, 17.559], [2.337, 9.204, 14.158], [4.213, 6.902, 15.764], [4.424, -0.283, 15.748], [7.317, 9.458, 10.88], [1.353, 1.639, 17.658], [2.98, 5.21, 15.786], [3.398, 1.554, 15.444], [-0.118, 3.262, 15.879], [7.018, 7.222, 14.898], [4.205, 3.46, 15.869], [1.556, 1.041, 14.931], [1.61, 6.876, 16.115], [0.106, 7.168, 17.521], [9.312, 1.644, 17.75], [1.507, 9.067, 17.416], [5.298, 10.188, 13.505], [10.327, 4.278, 14.302]]}, "run_times": ["melt and quench of 2 cells with the learned potential PET-MAD, 64 runs (165 atoms): 2,110 to 6,546 s each on 4 vCPUs (AMD EPYC, Intel Xeon).", "r²SCAN relaxation, 128 runs (165 atoms): 109 to 1,124 s each on 16 vCPUs (AMD EPYC, Intel Xeon).", "HSE06 single point, 4 runs (165 atoms): 453 to 757 s each on 16 vCPUs (AMD EPYC)."]}